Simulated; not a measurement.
{"formula": "La2SiO5", "space_group": "C2/c", "property": "pair of antisites", "of": {"defect": "La and Si on each other's sites", "ends_as": "another defect, in which an exchanged atom lies far from the site that it was given", "charge": 0}, "method": {"name": "r²SCAN supercell, relaxed in a fixed cell", "program": "dft", "known_error": "It wasn't checked against measurement; in our tests larger cells changed it by up to 0.52 eV, and may change it by more where the two atoms aren't neighbours or leave their sites."}, "notes": ["Two nearby atoms of unlike elements, from among La and Si, were exchanged in a supercell of 96 atoms that repeats every 11.1 Å, and all atoms were relaxed in the fixed cell.", "Only the neutral defect was calculated, though in a crystal with a gap a charged one may cost less.", "An element's sites are numbered in the order in which the structure lists them.", "The remaining notes are on the crystal's structure and ground state.", "The gap in r²SCAN is typically 20 to 30% too narrow, by our tests."], "caution": "Some of these results are doubtful; see the notes after them.", "structure": {"cell": {"a": 14.846, "b": 7.052, "c": 11.072, "beta": 121.6}, "sites": [["La", "8f", 0.0369, 0.2495, 0.4628], ["La", "8f", 0.1461, 0.1235, 0.8313], ["Si", "8f", 0.1787, 0.4153, 0.3126], ["O", "8f", 0.0167, 0.0891, 0.8947], ["O", "8f", 0.0964, 0.5143, 0.1589], ["O", "8f", 0.118, 0.2203, 0.3124], ["O", "8f", 0.1913, 0.4448, 0.9386], ["O", "8f", 0.2067, 0.13, 0.6649]], "relaxed_in": "r²SCAN", "starting_structure": "a calculated one from the Alexandria database"}, "values": {"energy_to_exchange_two_nearby_atoms_eV": 4.39}, "ground_state": {"method": "r²SCAN", "program": "dft", "energy_above_hull_meV_per_atom": 23, "magnetic_order": "none"}, "notes_on_the_results": {"notes": ["The cheapest pair is La2–Si (3.71 Å), whose exchange takes 4.39 eV.", "The exchanged Si ends 1.1 Å from the site that it was given, so the energy is that of what the swap turns into, and not of a plain pair of antisites. The distances that shorten by 0.4 Å or more, to under 3.6 Å, are 3 O–Si from 2.41 to 1.62 Å, 1 La–O from 3.26 to 2.58 Å, 1 O–Si from 2.45 to 1.70 Å, 1 La–Si from 3.72 to 3.20 Å, 1 La–O from 3.26 to 2.83 Å, 1 La–Si from 3.95 to 3.31 Å and 18 more, which may include new bonds. In all, 1 Si, 1 La and 1 O move by 0.7 to 1.6 Å.", "The crystal's gap in r²SCAN is 5.13 eV, and the swap leaves 2.0 empty states in it, about 4.7 eV above the valence band. Further empty levels lie down to about 0.1 eV under the conduction band, and its filled levels lie up to about 0.2 eV above the valence band.", "One La lies 6.8 Å away, about as far as the supercell reaches, yet its bond to one O, which is 4.8 Å from the defect, goes from 2.50 to 2.68 Å. So the distortion may be that of the defect and its copies together, and a lone one's may differ. A learned potential (PET-OMat) gave DFT its first guesses, and found no other low minimum by pushing the atoms around this pair, leaving aside any in which it goes back. Also relaxed: La2–Si (3.31 Å), 0.44 eV higher; La2–Si (3.70 Å), 0.49 eV higher; La1–Si (3.27 Å) from its first guess, 0.59 eV higher; La1–Si (3.50 Å), 0.72 eV higher; La1–Si (3.27 Å) from a pushed guess, 1.00 eV higher.", "The remaining notes are on the crystal's structure and ground state.", "The crystal lies 23 meV per atom above another structure of this formula, one from the Materials Project in space group P2_1/c."]}, "run_times": {"this_property": ["The learned potential PET-OMat, relaxations of a supercell with an antisite pair, 2 runs (96 atoms): 2.4 min (1 defect position) and 2.5 min (4 defect positions) on 16 vCPUs.", "r²SCAN relaxation in a fixed cell, 6 runs (96 atoms, 4 k-points): from 37 s to 74 s (both of those: 6 steps) on 16 vCPUs (AMD EPYC), summing to 5.3 min.", "r²SCAN relaxation in a fixed cell, 2 runs (96 atoms, 4 k-points): 2.6 min (7 steps) and 6.4 min (10 steps) on 4 vCPUs (Intel Xeon).", "r²SCAN single point, 14 runs: from 12 s (32 atoms, 54 k-points) to 85 s (96 atoms, 18 k-points) on 16 vCPUs (AMD EPYC), summing to 12 min.", "r²SCAN single point, 4 runs: from 16 s (32 atoms, 12 k-points) to 13 min (96 atoms, 18 k-points) on 4 vCPUs, summing to 17 min.", "Together these used 7.6 vCPU-hours.", "Its runs, timed or not, include those on the perfect crystal."]}}